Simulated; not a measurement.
{"formula": "Co4Ni", "space_group": "Immm", "property": "magnetic ground state among collinear orders", "method": {"name": "r²SCAN", "program": "dft", "known_error": "On metals of V to Ni other than oxides and halides in our tests, it told rightly whether a magnet has a net moment or is an antiferromagnet in 82 of 96, made strong magnets' net moments 14% too large on average, and gave moments to 13 of 22 that have no magnetic order. Its competing phases and elements may have used one too. Put on one zero, their energies agreed within 0.13 meV per atom in nine of ten, but about one magnetic run in fifty ended in another state."}, "notes": ["The moments are spins alone, and a site's is that within a sphere whose radius is about 0.4 of its atom's shortest bond.", "A label such as Co1 counts that element's sites, in the structure's order.", "Moments that are too large can reverse the polarisation's sign, as they do in iron.", "r²SCAN puts the magnetic metals Cr, Fe and Co too low in energy beside many of their compounds, so one that has been made can seem unstable, most of all where that element is among its competing phases.", "In our tests r²SCAN made most magnetic metals' net moments too large, a few by over half. A weak moment can be several times too large, and even a large one may not be real."], "caution": "Some of these results are doubtful; see the notes after them.", "structure": {"cell": {"a": 2.469, "b": 3.503, "c": 12.396}, "sites": [["Co", "4i", 0, 0, 0.1997], ["Co", "4i", 0, 0, 0.3988], ["Ni", "2a", 0, 0, 0]], "relaxed_in": "r²SCAN", "starting_structure": "a calculated one from the Alexandria database"}, "values": {"magnetic_order": "ferromagnetic", "kind_of_order_is_decided_in_this_method": true, "net_moment_μB_per_formula_unit": 8.08, "magnetisation_T": 1.76, "site_moments_μB": {"Co1": 1.93, "Co2": 1.99, "Ni": 0.76}, "spin_polarisation_at_fermi_level_percent": -70, "list_of_orders": [{"order": "parallel spins", "energy_meV_per_magnetic_atom": 0}, {"order": "spins opposed in 1/5 of the Co1–Co2 pairs at 2.47 Å and none of the Co2–Co2 pairs at 2.51 Å", "energy_meV_per_magnetic_atom": 150}, {"order": "spins opposed in 2/5 of the Co1–Co2 pairs at 2.47 Å and none of the Co2–Co2 pairs at 2.51 Å (0.3 μB on Ni)", "energy_meV_per_magnetic_atom": 196}, {"order": "spins opposed in all of the Co1–Co2 pairs at 2.47 Å and none of the Co2–Co2 pairs at 2.51 Å", "energy_meV_per_magnetic_atom": 258}]}, "measured": ["Measured on Ni0.2Co0.8 (alloy, hcp, P63/mmc): saturation magnetisation 1.635 T."], "ground_state": {"method": "r²SCAN", "program": "dft", "energy_above_hull_meV_per_atom": 28}, "notes_on_the_results": {"notes": ["By their coarse meshes of k-points, the list's energies can be several meV off.", "The polarisation is averaged over about 0.1 eV, and is negative since it favours the minority spin.", "This is the lowest state found from 24 collinear starts. The list's distances and energies, per Co or Ni atom, are from rougher runs with fewer k-points, on the structure relaxed from parallel spins. With the two compared states relaxed and with the full k-points, the best other state lies 134 meV per Co or Ni atom higher. The list leaves out further states, from +207 up."]}}